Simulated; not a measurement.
{"formula": "BeSnAsP", "space_group": "I2_12_12_1", "property": "elastic stiffness", "method": {"name": "r²SCAN, from the stresses under strains of about 1% with the atoms relaxed, at 0 K", "program": "dft", "known_error": "In our tests of r²SCAN on semiconductors and insulators without moments, the bulk modulus was typically 6% from the measured one (167 crystals), and the shear modulus 4%, mostly too high (57)."}, "notes": ["The constants are the independent ones, in Voigt's notation, with x along a and y in the plane of a and b.", "The first three moduli are a polycrystal's, as Hill's means of Reuss's and Voigt's bounds, and they give the sound speeds and the Debye temperature. The hydrostatic bulk modulus is a single crystal's, in the limit of zero pressure. The minimum conductivity is Cahill's estimate of what vibrations alone would carry in the same solid fully disordered, at high temperature, and isn't the crystal's.", "An elastically stable crystal can still have unstable vibrations.", "The values leave out spin–orbit coupling."], "values": {"bulk_modulus_GPa": 73.3, "shear_modulus_GPa": 50.6, "young_modulus_GPa": 123, "poisson_ratio": 0.22, "elastically_stable": true, "elastic_constants_GPa": {"C11": 122, "C12": 50.9, "C13": 47.4, "C22": 123, "C23": 48.0, "C33": 122, "C44": 61.6, "C55": 61.3, "C66": 64.7}, "density_g_per_cm3": 4.61, "hydrostatic_bulk_modulus_GPa": 73.3, "bulk_modulus_bounds_GPa": [73.3, 73.3], "shear_modulus_bounds_GPa": [48.9, 52.3], "universal_anisotropy_index": 0.35, "bulk_over_shear_modulus": 1.45, "young_moduli_along_x_y_z_GPa": [93.8, 94.1, 96.1], "linear_compressibilities_along_x_y_z_per_TPa": [4.52, 4.43, 4.69], "longitudinal_sound_speed_km_per_s": 5.52, "transverse_sound_speed_km_per_s": 3.31, "mean_sound_speed_km_per_s": 3.66, "debye_temperature_K": 395, "minimum_lattice_thermal_conductivity_W_per_m_K": 0.89}, "structure": {"cell": {"a": 5.509, "b": 5.508, "c": 11.087}, "sites": [["Be", "4c", 0, 0.25, 0.1321], ["Sn", "4c", 0, 0.25, 0.6268], ["As", "4b", 0.25, 0.443, 0], ["P", "4a", 0.2026, 0, 0.25]], "relaxed_in": "r²SCAN", "starting_structure": "a calculated one from the Open Quantum Materials Database"}, "ground_state": {"method": "r²SCAN", "program": "dft", "energy_above_hull_meV_per_atom": 8, "magnetic_order": "none"}, "notes_on_the_results": {"notes": ["The remaining notes are on the crystal's structure and ground state.", "At its size, the gap in r²SCAN is typically 20 to 40% too narrow, by our tests, and can be under half the real one."]}, "run_times": {"this_property": ["r²SCAN relaxation in a fixed cell for the elastic constants, 6 runs (8 atoms, 320 k-points): from 19 s (4 steps) to 33 s (5 steps) on 16 vCPUs (AMD EPYC), summing to 2.4 min."]}}